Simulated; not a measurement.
{"stack_from_the_bottom_up": "Mo(110) | 4 atomic planes of Ta(110) | Mo(110)", "subject": "The electrical resistance and the adhesion of a thin crystalline layer between two conductors, as at the floor of a via in a chip's wiring.", "series": ["Conductors on both sides of 4 atomic planes of Ta(110) (what changes is the conductor, and with it the match of the lattices)", "Mo(110) | 4 atomic planes of Ta(110) | another conductor (what changes is that conductor, and with it the match of the lattices)", "Films of Ta(110) between two crystals of Mo(110) (what changes is the film's thickness)", "Liners between two crystals of Mo(110) (what changes is the liner, which is one sheet, a film of about 1 nm, or a few such films)"], "method": {"structure": "Plane-wave PAW r²SCAN in our DFT code, at 0 K, with a smooth cutoff centred on 450 eV and no spin–orbit coupling. The slab has 56 atoms and 29 Å², with vacuum beyond it and a dipole correction. Its crystals share one plane lattice, at which each bulk was relaxed along the normal. Each lead's outer planes keep that bulk's spacing, and the upper ones move as one block. The rest was relaxed with 30 k-points in the plane and 0.2 eV of Gaussian smearing, without spin.", "search": "The learned potentials PET-MAD-XS and PET-MAD proposed forms, in 360 relaxations and short anneals. Those varied each crystal's translation and twin, and the number of each lead's atoms at its face (by whole formula units), which come from or go to its bulk. 2 of 2 independent searches ended within 0.01 J/m² of PET-MAD's lowest. r²SCAN relaxed 1 form, and the lowest that kept both leads' crystals whole is given. The faces, their terminations and orientation, and the repeat were chosen, and not searched. The interfaces were kept sharp, so mixing and reaction weren't tried.", "resistance": "Landauer transmission at zero bias between two semi-infinite perfect crystals, from plane-wave PAW DFT in our DFT code, in r²SCAN, PBEsol and LAK (the meta-GGA of Lebeda, Aschebrock and Kümmel), all on one structure. The junction's potential comes from a slab of 96 atoms, with about 15 Å or more of each crystal, k-points that span 38 Å or more, a Gaussian smearing of 0.1 eV and no search for lower electronic states. Each crystal's potential comes from a bulk run of its own. The plane waves fade out smoothly around 450 eV in r²SCAN, 300 eV in PBEsol and 570 eV in LAK. The conductance per area, G, is averaged over the electrons' energies at 300 K, with the atoms at rest, and is summed over 164 inequivalent k-points in r²SCAN, on a fixed mesh of 18×18. With G₁ and G₂ the perfect crystals' ballistic conductances, the specific resistance is 1/G − (1/G₁ + 1/G₂)/2, a formula that takes the arriving electrons' directions to be randomised. 1 fΩ m² is 10⁻¹⁵ Ω m².", "adhesion": "The work of adhesion parts two materials. A bare lead is left with a perfect, pure face, for which any atoms come from or go to its bulk, and a film stays on its other side. The stack has the same layers from both ends, so only its upper side was parted. Each half keeps the stack's plane lattice, and was shaken and relaxed by r²SCAN, with no search for reconstructions. The energies are single points with 58 k-points and 0.15 eV of smearing, extrapolated to none, each with a search for lower electronic states, which tries other magnetic orders in r²SCAN only. PBEsol and RPBE use r²SCAN's structures, scaled evenly to their own mean volume of the two leads."}, "checks_and_errors": {"resistance": "This method missed its lab check. On sharp joins of 27 pairs of elemental metals, the main method differed from the resistances measured in cold, mostly sputtered multilayers by a factor of 1.8 on average, with 16 too high, and several off by over threefold. A magnet counted by a quarter of the sum of its two spins' resistances. Without the 4 pairs that mix most in those samples the mean factor was 1.6. Where two pairs' measurements differ by over 75%, it ordered them rightly 83% of the time. Through a layer of h-BN it was many orders of magnitude under the one measurement, whose transferred sheet may not have been in clean contact. We found no usable measurement for a conducting liner, a residue or a compound's join. As a second code, SIESTA with TBtrans repeated 88 of our smaller junctions in PBEsol, on the same structures and by the same formula. Of those, 53 had a liner or residue, and 81 were drawn at random. It gave no result on 2 more. It hadn't finished 2 more. Our DFT code's whole resistance differed from SIESTA's by a median 1.9%, and by at most 17%.", "adhesion": "Works of adhesion missed our lab check, on 12 similar pairs, nearly all with Cu. Clean cells at 0 K differed from the measurements, most of which were made hot, by 99% of their size on average (10 too high).", "our_tests_of_these_stacks": "In 12 stacks, longer leads with refined k-points moved the resistance by under 4%, but by 9% through graphene. In eight, denser k-points moved the work by under 1%. Relaxing 4 Å more of each lead moved the work by up to 3%, and the resistance by up to 4% in six joins and by 5, 9 and 21% through three crystalline films. In 11 such stacks drawn at random, a search of twice the effort from another seed found a form over 0.01 J/m² lower once, by 0.08 J/m². The match matters more: Mo(001) | TiN(001) | Mo(001) had about three times the resistance and twice the adhesion with Mo[100] along TiN[110], atom for atom, as with their cube axes aligned, at 8:9 cells.", "limits": "The film has no vacancies or grain boundaries, and its atoms are at rest, so it lacks a real film's own resistivity, and its resistance needn't rise with its thickness. A real liner is often amorphous, off its formula or oxidised. A small repeat has no widely spaced misfit dislocations, and fixes the crystals' orientation and strain."}, "layers_in_r²SCAN": {"lower Mo": {"crystal": "bcc", "surface_cells": 4, "principal_strains_in_the_plane_percent": [1.6, 1.6], "strain_along_the_normal_percent": -1.4}, "Ta": {"crystal": "bcc", "surface_cells": 4, "principal_strains_in_the_plane_percent": [-3.1, -3.1], "height_from_its_lowest_atom_to_its_highest_A": 7.24, "mean_and_largest_distance_of_an_atom_from_its_crystal's_site_A": [0.0, 0.01], "least_angle_between_its_closest_rows_and_those_of_the_crystal_below_deg": 0}, "upper Mo": {"crystal": "bcc", "surface_cells": 4, "principal_strains_in_the_plane_percent": [1.6, 1.6], "strain_along_the_normal_percent": -1.4, "least_angle_between_its_closest_rows_and_those_of_the_crystal_below_deg": 0}, "atoms_added_to_the_lower_and_the_upper_lead's_perfect_face": [0, 0]}, "resistance": {"by_method": {"r²SCAN": {"specific_resistance_fOhm_m2": 0.76, "conductance_per_fOhm_m2": 0.6072, "perfect_crystal's_ballistic_conductance_per_fOhm_m2": 1.13, "percent_of_channels_reflected": 46.1, "change_in_the_resistance_on_every_other_k_point_percent": -3.0}, "PBEsol": {"specific_resistance_fOhm_m2": 0.738, "conductance_per_fOhm_m2": 0.6296, "perfect_crystal's_ballistic_conductance_per_fOhm_m2": 1.18, "percent_of_channels_reflected": 46.5, "change_in_the_resistance_on_every_other_k_point_percent": -5.2}, "LAK": {"specific_resistance_fOhm_m2": 0.801, "conductance_per_fOhm_m2": 0.5794, "perfect_crystal's_ballistic_conductance_per_fOhm_m2": 1.08, "percent_of_channels_reflected": 46.4, "change_in_the_resistance_on_every_other_k_point_percent": 0.8}}, "range_across_methods_as_percent_of_their_mean": 8.2, "what_it_adds_to_a_via_of_10_by_10_nm_in_r²SCAN_ohm": 7.6}, "adhesion": {"Ta | upper Mo": {"work_of_adhesion_J_m2": {"r²SCAN": 5.99, "PBEsol": 6.12, "RPBE": 5.23}, "work_functions_of_the_parted_faces_in_r²SCAN_eV": {"lower half": 4.96, "upper half": 4.44}}}, "with_copper_for_comparison": {"Cu(111) | 4 atomic planes of Ta(110) | Cu(111)": {"specific_resistance_fOhm_m2": {"r²SCAN": 1.41, "PBEsol": 1.27, "LAK": 1.63}, "work_of_adhesion_J_m2": {"r²SCAN": 3.49, "PBEsol": 3.61, "RPBE": 2.76}}}, "bonds_and_charges_in_r²SCAN": {"lower Mo | Ta": {"spacing_of_the_two_first_layers_A": 2.27, "their_ranges_of_heights_A": [0.0, 0.0], "pairs_of_the_two_materials": {"Mo-Ta": {"shortest_A": 2.77, "within_3.48_A": {"per_nm2": 55.2, "mean_A": 2.99}}}, "atoms_at_the_interface": {"lower Mo": {"Mo": {"atoms": 4, "mean_bader_charge_e": -0.16}}, "Ta": {"Ta": {"atoms": 4, "mean_bader_charge_e": 0.16}}}}, "Ta | upper Mo": {"spacing_of_the_two_first_layers_A": 2.27, "their_ranges_of_heights_A": [0.0, 0.0], "pairs_of_the_two_materials": {"Ta-Mo": {"shortest_A": 2.77, "within_3.48_A": {"per_nm2": 55.2, "mean_A": 2.99}}}, "atoms_at_the_interface": {"Ta": {"Ta": {"atoms": 4, "mean_bader_charge_e": 0.16}}, "upper Mo": {"Mo": {"atoms": 4, "mean_bader_charge_e": -0.16}}}}, "the leads' deeper relaxed planes": {"lower Mo": {"Mo": {"atoms": 8, "mean_bader_charge_e": 0.0}}, "upper Mo": {"Mo": {"atoms": 8, "mean_bader_charge_e": 0.0}}}, "net_bader_charge_e_per_nm2": {"lower Mo": -2.3, "Ta": 4.5, "upper Mo": -2.3}}, "structure": {"about": "The relaxed slab. Its first 8 atoms and its next 8 are perfect crystal, which the lower and the upper lead continue.", "cell_A": [[5.5462, 0.0, 0.0], [-1.8488, 5.229, 0.0], [0.0, 0.0, 43.0]], "atoms_A": [["Mo", 0.0, 0.0, 8.696], ["Mo", -0.924, 2.615, 8.696], ["Mo", 2.773, 0.0, 8.696], ["Mo", 1.849, 2.615, 8.696], ["Mo", 0.924, 1.307, 6.5], ["Mo", 0.0, 3.922, 6.5], ["Mo", 3.698, 1.307, 6.5], ["Mo", 2.773, 3.922, 6.5], ["Mo", 2.783, 3.9, 33.62], ["Mo", 3.708, 1.285, 33.62], ["Mo", 0.01, 3.9, 33.62], ["Mo", 0.934, 1.285, 33.62], ["Mo", 1.859, 2.593, 35.816], ["Mo", 0.934, 5.207, 35.816], ["Mo", -0.914, 2.593, 35.816], ["Mo", -1.839, 5.207, 35.816], ["Mo", 0.926, 1.302, 15.27], ["Mo", 0.002, 3.917, 15.27], ["Mo", 3.699, 1.303, 15.27], ["Mo", 2.775, 3.918, 15.27], ["Mo", 1.85, 2.612, 13.098], ["Mo", 2.775, -0.003, 13.098], ["Mo", -0.923, 2.612, 13.098], ["Mo", 0.002, -0.003, 13.098], ["Mo", 2.774, 3.92, 10.901], ["Mo", 3.698, 1.306, 10.901], ["Mo", 0.001, 3.92, 10.901], ["Mo", 0.925, 1.306, 10.901], ["Ta", 1.851, 2.608, 17.535], ["Ta", 0.926, 5.223, 17.536], ["Ta", -0.922, 2.608, 17.536], ["Ta", -1.847, 5.223, 17.536], ["Ta", 0.928, 1.298, 19.952], ["Ta", 0.004, 3.913, 19.952], ["Ta", 3.7, 1.299, 19.952], ["Ta", 2.776, 3.913, 19.952], ["Ta", -1.845, 5.218, 22.363], ["Ta", -0.92, 2.603, 22.363], ["Ta", 0.929, 5.218, 22.364], ["Ta", 1.854, 2.603, 22.364], ["Ta", 2.779, 3.907, 24.78], ["Ta", 3.704, 1.293, 24.78], ["Ta", 0.005, 3.908, 24.78], ["Ta", 0.929, 1.294, 24.78], ["Mo", 1.855, 2.598, 27.046], ["Mo", 0.93, 5.213, 27.045], ["Mo", -0.918, 2.599, 27.046], ["Mo", -1.843, 5.213, 27.046], ["Mo", 0.931, 1.29, 29.218], ["Mo", 0.007, 3.904, 29.218], ["Mo", 3.704, 1.289, 29.218], ["Mo", 2.78, 3.904, 29.218], ["Mo", -1.841, 5.209, 31.415], ["Mo", -0.916, 2.594, 31.415], ["Mo", 0.932, 5.209, 31.415], ["Mo", 1.857, 2.594, 31.415]]}, "run_times": ["r²SCAN relaxation of a bulk crystal, in our DFT code, 2 runs (1 atoms): 4 to 5 s each on 8 vCPUs (AMD EPYC).", "r²SCAN relaxation of the bulk crystals on their common plane lattice, in our DFT code (1 atoms): 39 s on 16 vCPUs (AMD EPYC).", "search for the stack's forms with the learned potentials PET-MAD-XS and PET-MAD, 2 runs (56 atoms): 119 to 124 s each on 16 vCPUs (AMD EPYC).", "r²SCAN relaxation of the stack, in our DFT code (56 atoms): 15 s on one H200.", "r²SCAN single point, in our DFT code (56 atoms): 35 s on one H200.", "r²SCAN relaxation of one of the parted halves, in our DFT code, 2 runs (20 to 36 atoms): 24 to 67 s each on 16 vCPUs (AMD EPYC).", "r²SCAN single point, in our DFT code, 2 runs (20 to 36 atoms): 191 to 429 s each on 16 vCPUs (AMD EPYC).", "PBEsol relaxation of a bulk crystal, in our DFT code (1 atoms): 6 s on 8 vCPUs (AMD EPYC).", "PBEsol single point, in our DFT code, 2 runs (20 to 36 atoms): 117 to 191 s each on 16 vCPUs (AMD EPYC).", "RPBE relaxation of a bulk crystal, in our DFT code (1 atoms): 6 s on 8 vCPUs (AMD EPYC).", "RPBE single point, in our DFT code, 2 runs (20 to 36 atoms): 104 to 220 s each on 16 vCPUs (AMD EPYC).", "PBEsol single point, in our DFT code (56 atoms): 25 s on one H200.", "RPBE single point, in our DFT code (56 atoms): 23 s on one H200.", "r²SCAN transmission in our DFT code (96 atoms): 49 s on one H200.", "PBEsol transmission in our DFT code (96 atoms): 35 s on one H200.", "LAK transmission in our DFT code (96 atoms): 75 s on one H200."]}